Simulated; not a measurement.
{"formula": "TaPd5", "space_group": "Cmmm", "property": "optical response and colour of a metal", "method": {"name": "r²SCAN", "program": "dft", "known_error": "In our tests on 21 metals, its reflectance near 633 nm missed the measured one by 4 percentage points in the median, but by 19 to 28 in copper, TiN and AuAl₂, and in an earlier test by 38 in VN."}, "notes": ["The spectrum is that of independent particles, without local fields or spin–orbit coupling. The free electrons' damping isn't calculated, but taken as 0.1 eV. The transitions between bands are smeared by 0.1 eV, and their lifetimes, which would smooth peaks and dips, are left out.", "A reflectance is a flat surface's at normal incidence, and the colour is that of its mirror reflection in daylight. They and ε are means over polarisations. The film is free-standing and has that mean ε, and the sunlight is AM1.5G. The sphere is far smaller than the wavelength, and a value for a range is a mean over photon energy. The dip is the lowest clear local minimum from 390 to 750 nm, and its place is only rough.", "The lowest plasmon is taken as the first energy at which ε₁ rises through zero with an ε₂ under 2, or under 5 if that zero is sharp. The strongest peak of energy loss can lie far higher. Over 8 eV ε₁ often grazes zero, so the plasmon can be many eV wide, and another zero could have counted. Its energy hasn't been tested against measurement."], "structure": {"cell": {"a": 3.951, "b": 11.634, "c": 3.96}, "sites": [["Ta", "2a", 0, 0, 0], ["Pd", "2c", 0.5, 0, 0.5], ["Pd", "4i", 0, 0.3407, 0], ["Pd", "4j", 0, 0.1637, 0.5]], "relaxed_in": "r²SCAN", "starting_structure": "a calculated one from the Alexandria database"}, "values": {"unscreened_plasma_energy_of_free_electrons_eV": 3.9, "least_unscreened_plasma_energy_over_polarisations_eV": 3.0, "polarisation_of_plasmon_and_onset": "along c", "lowest_plasmon_eV": 9.12, "interband_onset_eV": null, "reflectance_percent": {"450 nm": 63, "550 nm": 59, "633 nm": 62, "650 nm": 62}, "permittivity_at_633_nm": {"ε1": 5.0, "ε2": 37}, "dip_in_reflectance": {"wavelength_nm": 520, "reflectance_percent": 57}, "interband_ε2": {"0.5 eV": 34, "0.75 eV": 33, "1 eV": 32, "1.25 eV": 32, "1.5 eV": 36, "2 eV": 36, "3 eV": 24, "5 eV": 6.7}, "colour_CIELAB": {"L*": 82, "a*": 4, "b*": -2, "C*": 4}, "sunlight_absorbed_by_an_opaque_piece_percent": 40, "daylight_through_a_10_nm_film_percent": 13, "width_of_hyperbolic_range_eV": 0.0, "absorption_of_a_small_sphere_in_water_um2_per_um3": {"400 to 700 nm": 8.8, "700 to 1350 nm": 3.1}, "mean_interband_ε2_from_800_to_2500_nm": 33}, "ground_state": {"method": "r²SCAN", "program": "dft", "energy_above_hull_meV_per_atom": 0, "magnetic_order": "none"}, "notes_on_the_results": {"notes": ["The free electrons' plasma energy is 3.90 eV (4.3 along a, 3.0 along b and 4.3 along c). The plasmon is given for light polarised along c, where the crystal conducts best. That polarisation's ε₁ first rises through zero at 0.66 eV, but with an ε₂ of 45 that is too damped to count as a plasmon. The lowest zero that is sharp, or has little loss, is the plasmon at 9.12 eV.", "Up to 8 eV, the mean ε₂ of the transitions between bands has a local peak of 39 at 1.7 eV. For light polarised along c, the ε₂ of the transitions between bands is already over 1 at 0.3 eV, the lowest energy that is looked at, so no onset is given. A clear window, in which it stays under 1 just above the plasmon, is looked for only where the plasmon lies under 5 eV.", "The absorption of a small sphere of it in water has no strong, clear peak between 0.5 and 5 eV, but rises to 76 μm² per μm³ by 5 eV. The sphere's plasmon needs ε₁ near −3.5 and a small ε₂.", "From 1.97 eV to 2.29 eV, ε₁ is negative for one polarisation and positive for another, and that is the widest of several such stretches. But to count as hyperbolic it has to be larger in size than ε₂ in both, and no such range is 0.05 eV wide. Within that stretch it comes nearest at 2.10 eV, where ε is −0.31 + 31i along a, 3.7 + 43i along b and −2.4 + 29i along c."]}, "run_times": {"this_property": ["r²SCAN single point with independent-particle optics (6 atoms, 648 k-points, 59 empty bands): 20 min on 4 vCPUs (AMD EPYC)."]}}